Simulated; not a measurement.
{"what": "Decomposition of Nb(CH3O)5 in the gas", "formula": "NbC5H15O5", "about": "The first step by which one uncharged molecule falls into two, in the gas, which competes with atomic layer deposition. Routes of several steps, chains of radicals, reactions between molecules and those on surfaces weren't searched, and any of them can be far faster. The molecule is a precursor, a co-reactant or a possible by-product of a cycle that deposits a conductor, and may never have been made. Formulas show which atoms are joined, and no multiple bonds.", "method": {"program": "The DFT code, in Gaussian basis sets, with all electrons and scalar relativity (X2C), but for the values that are marked as in plane waves.", "search": "The learned potential OrbMol-v2 searched each species' shapes, conformers and spins. It also ranked the breaking of every bond outside a ring, and the usual eliminations, in which an atom or group moves through a ring of up to six to another that then leaves. It sought the saddles of up to six with low products. DFT followed the loss of each ligand from a metal, and what the potential found likeliest of the rest. Retro-ene steps, those that break two bonds of a ring, and most within one alkyl group weren't searched.", "structures": "The lowest few forms of each low spin, and the saddles, were relaxed in PBE0-D3(BJ), which also gave the harmonic vibrations. That used x2c-TZVPPall on C and H, and the energies' basis on other atoms.", "energies": "Single points on those structures, each with a search for lower electronic states, in x2c-TZVPPall (quadruple zeta from K on) with added diffuse functions, and with no counterpoise correction. Open shells are unrestricted, and so is a singlet where that lowers it. Each species has the spin that is lowest in ωB97M-V, which is the main method, and a saddle has the molecule's. ωB97M(2) is a double hybrid, which can fail badly for a partly filled d shell.", "CCSD(T)": "On restricted Hartree–Fock orbitals, in x2c-TZVPPall, plus MP2's change on going to x2c-QZVPPall with added diffuse functions. Hf to Hg instead have cc-pwCVTZ-PP and cc-pwCVQZ-PP, with core potentials. The valence is correlated, with any shells just under it. It isn't extrapolated to a complete basis.", "plane_waves": "Four functionals that are used on metals' surfaces are shown for comparison, and enter no rate. They are PAW single points on the same structures and spins, with 10 Å or more between periodic images, and cutoffs centred on 510 or 570 eV. RPBE has no dispersion, and optB88-vdW is close kin to rev-vdW-DF2, so their agreement shows little.", "thermal_terms": "An ideal gas of rigid rotors with unscaled harmonic vibrations, in one conformer. The entropy of modes under about 100 cm⁻¹ is damped by Grimme's formula. All the methods share these terms, and the spin–orbit shift.", "charges_and_bond_orders": "Intrinsic charges come from the DFT code's own form of intrinsic atomic orbitals, and bond orders are Wiberg–Mayer indices in similar orbitals.", "rates": "A channel with a saddle has transition-state theory's rate, with no tunnelling. One without is a rough ceiling, as no path was calculated: the equilibrium constant, times the rate at which its products would rejoin at every collision of hard spheres 5 Å across. That ceiling and kT/h cap every channel. A barrier to rejoining, a change of spin or the need to line up can make the real rate lower by powers of ten. Each is then slowed to 100 Pa of N2 by Lindemann and Hinshelwood's formula, with strong collisions and harmonic states. They're forward rates alone, and an error of 10 kJ/mol changes one 8-fold at 300 °C. The shared entropies' error can be tenfold too, and isn't in the spread."}, "check_against_measurements": "A check on 9 measured activation energies (of β-hydride elimination from alkyls of B, Al and Ga, and of the decay of SiH4, Si2H6 and GeH4) missed its marks, as only 5 gave a saddle in PBE0. With ωB97M-V added for such saddles, 9 of the same cases give one, and ωB97M-V is off by a mean of 10 kJ/mol (6.3%), and most on Si2H6, whose saddle lies under its products. Its changes between like molecules are 83% off, and too few are clear for a verdict. On 36 measured main-group bond enthalpies (nearly all to H, halogens or alkyls, and none of them to Ga or In), ωB97M-V is off by a mean of 10 kJ/mol (3.1%), and passes the marks that were set beforehand. On 30 measured transition metals' bond enthalpies (nearly all to F, Cl or methyl, and none of them to Zr or Hf), ωB97M-V is off by a mean of 18 kJ/mol (4.8%), and passes the marks that were set beforehand. On 19 measured enthalpies of splitting dimers (halides of Li, Na, K, Al, Ga, In, Sn and Fe, and Al2Me6), ωB97M-V is off by a mean of 5 kJ/mol (3.1%), and passes the marks that were set beforehand. Its cases on iron's chlorides hadn't all given a value. Those had too few cases like this molecule's fastest channel to check it. Against 5 measured rates of silanes' and aluminium alkyls' eliminations at high pressure, the rates were off by a mean factor of 18.1 in ωB97M-V, 19.8 in PBE0-D3(BJ) and 86.0 in r²SCAN-D4. As free-energy barriers, in ωB97M-V, 8 differences between them of over 0.2 eV (0.68 on average) were 29% off, and 100% had the right sign. So ωB97M-V missed our pass mark (tenfold, with differences under 50% off and 85% right in sign). No transition metal's rate was checked, nor the slowing at low pressure.", "searched": {"starts_of_the_molecule": 44, "channels_ranked_by_the_learned_potential": 6, "saddles_sought": 2, "saddles_that_it_found": 1}, "doubts": ["Some of these results are doubtful; see the notes after them."], "channels": [{"reaction": "Nb(CH3O)5 → Nb(CH3O)3(HCHO) + CH3OH", "how": "H moves from C to O through a ring of 5 atoms, and the bond between that O and Nb breaks", "products_less_the_molecule": {"enthalpy_at_298_K_kJ_per_mol": {"ωB97M-V": 155.7, "PBE0-D3(BJ)": 150.6, "r²SCAN-D4": 164.3, "ωB97M(2)": 157.4, "CCSD(T)": 153.3}, "agreement": "They agree on its sign, and span 14 kJ/mol, or 9% of ωB97M-V's.", "the_same_in_plane_waves": {"rev-vdW-DF2": 157.1, "r²SCAN+rVV10": 167.6, "optB88-vdW": 165.5, "RPBE": 111.7}, "spin–orbit_shift_within_those_kJ_per_mol (self-consistent two-component PBE0's)": -0.1, "PBE0-D3(BJ)_entropy_at_298_K_and_1_bar_J_per_mol_K": 161}, "saddle": {"notes": "It's the lowest of 40 tries with the learned potential, refined in PBE0-D3(BJ). Only the potential's own saddle, which lies close by, was followed downhill to both sides.", "over_the_molecule": {"enthalpy_at_298_K_kJ_per_mol": {"ωB97M-V": 176.8, "PBE0-D3(BJ)": 165.4, "r²SCAN-D4": 163.7, "ωB97M(2)": 175.2, "CCSD(T)": 173.6}, "agreement": "They agree on its sign, and span 13 kJ/mol, or 7% of ωB97M-V's.", "the_same_in_plane_waves": {"rev-vdW-DF2": 158.9, "r²SCAN+rVV10": 162.9, "optB88-vdW": 166.3, "RPBE": 164.6}, "PBE0-D3(BJ)_entropy_at_298_K_and_1_bar_J_per_mol_K": -23}, "in_PBE0-D3(BJ)": {"imaginary_wavenumber_cm⁻¹": 1298, "breaking": [{"bond": "C–H", "length_Å": 1.41, "PBE0_order": 0.42}, {"bond": "Nb–O", "length_Å": 2.217, "PBE0_order": 0.38}], "forming": [{"bond": "O–H", "length_Å": 1.287, "PBE0_order": 0.34}], "atoms_Å": "Nb 0.000 0.000 0.000; C -2.446 2.121 -0.165; H -3.062 1.414 -0.735; H -3.110 2.736 0.451; H -1.940 2.764 -0.890; O -1.524 1.467 0.664; C -0.173 0.380 -2.996; H 0.867 0.047 -3.053; H -0.307 1.250 -3.645; H -0.818 -0.426 -3.359; O -0.509 0.728 -1.682; C 0.894 1.706 2.450; H 0.990 1.357 3.482; H 0.009 2.342 2.363; H 1.784 2.288 2.196; O 0.776 0.604 1.602; C 2.355 -1.825 -0.890; H 1.741 -2.708 -0.682; H 2.754 -1.902 -1.905; H 3.195 -1.810 -0.189; O 1.602 -0.660 -0.756; C -1.741 -1.195 0.744; H -1.887 -1.444 1.796; H -2.627 -1.412 0.143; H -1.794 0.213 0.778; O -0.581 -1.803 0.209"}}, "forward_rate_at_300_°C": {"log10_per_s_in_100_Pa_of_N2": {"ωB97M-V": -4.1, "PBE0-D3(BJ)": -3.0, "r²SCAN-D4": -2.9, "ωB97M(2)": -3.9, "CCSD(T)": -3.8}, "in_ωB97M-V": {"at_high_pressure": {"log10_per_s": -4.1, "Arrhenius_energy_kJ_per_mol": 184, "log10_of_the_prefactor_per_s": 12.7}, "log10_of_the_share_of_10_Pa_of_this_reactant_that_this_step_alone_would_split_at_equilibrium": -0.9}}}, {"reaction": "Nb(CH3O)5 → NbO(CH3O)4 + CH3", "how": "a covalent bond breaks", "products_less_the_molecule": {"enthalpy_at_298_K_kJ_per_mol": {"ωB97M-V": 347.6, "PBE0-D3(BJ)": 342.7, "r²SCAN-D4": 324.0, "ωB97M(2)": 339.2, "CCSD(T)": 341.0}, "agreement": "They agree on its sign, and span 24 kJ/mol, or 7% of ωB97M-V's.", "the_same_in_plane_waves": {"rev-vdW-DF2": 352.2, "r²SCAN+rVV10": 329.0, "optB88-vdW": 345.9, "RPBE": 290.9}, "spin–orbit_shift_within_those_kJ_per_mol (self-consistent two-component PBE0's)": -0.1, "PBE0-D3(BJ)_entropy_at_298_K_and_1_bar_J_per_mol_K": 176}, "ceiling_on_the_forward_rate_at_300_°C": {"log10_per_s_in_100_Pa_of_N2": {"ωB97M-V": -12.4, "PBE0-D3(BJ)": -11.9, "r²SCAN-D4": -10.2, "ωB97M(2)": -11.6, "CCSD(T)": -11.8}, "in_ωB97M-V": {"at_high_pressure": {"log10_per_s": -12.4, "Arrhenius_energy_kJ_per_mol": 349, "log10_of_the_prefactor_per_s": 19.4}, "log10_of_the_share_of_10_Pa_of_this_reactant_that_this_step_alone_would_split_at_equilibrium": -9.2}}}, {"reaction": "Nb(CH3O)5 → Nb(CH3O)4 + CH3O", "how": "a ligand leaves the metal", "products_less_the_molecule": {"enthalpy_at_298_K_kJ_per_mol": {"ωB97M-V": 366.8, "PBE0-D3(BJ)": 354.7, "r²SCAN-D4": 370.0, "ωB97M(2)": 385.5, "CCSD(T)": 388.0}, "agreement": "They agree on its sign, and span 33 kJ/mol, or 9% of ωB97M-V's.", "the_same_in_plane_waves": {"rev-vdW-DF2": 382.5, "r²SCAN+rVV10": 375.2, "optB88-vdW": 383.3, "RPBE": 317.3}, "spin–orbit_shift_within_those_kJ_per_mol (self-consistent two-component PBE0's)": -0.9, "PBE0-D3(BJ)_entropy_at_298_K_and_1_bar_J_per_mol_K": 189}, "ceiling_on_the_forward_rate_at_300_°C": {"log10_per_s_in_100_Pa_of_N2": {"ωB97M-V": -14.0, "PBE0-D3(BJ)": -12.9, "r²SCAN-D4": -14.3, "ωB97M(2)": -15.7, "CCSD(T)": -15.9}, "in_ωB97M-V": {"at_high_pressure": {"log10_per_s": -14.0, "Arrhenius_energy_kJ_per_mol": 359, "log10_of_the_prefactor_per_s": 18.7}, "log10_of_the_share_of_10_Pa_of_this_reactant_that_this_step_alone_would_split_at_equilibrium": -9.9}}}, {"reaction": "Nb(CH3O)5 → NbH(CH3O)4 + HCHO", "how": "an elimination", "products_less_the_molecule": {"enthalpy_at_298_K_kJ_per_mol": {"ωB97M-V": 204.0, "PBE0-D3(BJ)": 211.8, "r²SCAN-D4": 217.8, "ωB97M(2)": 207.1, "CCSD(T)": 204.0}, "agreement": "They agree on its sign, and span 14 kJ/mol, or 7% of ωB97M-V's.", "the_same_in_plane_waves": {"rev-vdW-DF2": 201.0, "r²SCAN+rVV10": 220.9, "optB88-vdW": 202.7, "RPBE": 163.0}, "spin–orbit_shift_within_those_kJ_per_mol (self-consistent two-component PBE0's)": -0.1, "PBE0-D3(BJ)_entropy_at_298_K_and_1_bar_J_per_mol_K": 157}, "saddle": "In 24 tries the learned potential found no saddle that joins these, which doesn't show that there is none. It has no rate."}], "oligomers": {"Nb2(CH3O)10 → 2 Nb(CH3O)5": {"enthalpy_at_298_K_kJ_per_mol": {"ωB97M-V": 149.2, "PBE0-D3(BJ)": 128.7, "r²SCAN-D4": 134.6, "ωB97M(2)": 152.3}, "agreement": "They agree on its sign, and span 24 kJ/mol, or 16% of ωB97M-V's.", "the_same_in_plane_waves": {"rev-vdW-DF2": 122.3, "r²SCAN+rVV10": 145.4, "optB88-vdW": 140.7, "RPBE": -2.5}, "spin–orbit_shift_within_those_kJ_per_mol (self-consistent two-component PBE0's)": -0.1, "PBE0-D3(BJ)_entropy_at_298_K_and_1_bar_J_per_mol_K": 245}, "log10_of_the_share_of_formula_units_that_are_single_in_10_Pa": {"100 °C": {"ωB97M-V": -2.4, "PBE0-D3(BJ)": -0.9, "r²SCAN-D4": -1.3, "ωB97M(2)": -2.6}, "200 °C": {"ωB97M-V": -0.3, "PBE0-D3(BJ)": 0.0, "r²SCAN-D4": 0.0, "ωB97M(2)": -0.4}, "300 °C": {"ωB97M-V": 0.0, "PBE0-D3(BJ)": 0.0, "r²SCAN-D4": 0.0, "ωB97M(2)": 0.0}, "400 °C": {"ωB97M-V": 0.0, "PBE0-D3(BJ)": 0.0, "r²SCAN-D4": 0.0, "ωB97M(2)": 0.0}}}, "these_channels_together": {"conditions": "10 Pa of the vapour in 100 Pa of N2. In ωB97M-V at 300 °C the fastest is Nb(CH3O)5 → Nb(CH3O)3(HCHO) + CH3OH, which has the rate of its saddle. Each channel is weighted by the share of the formula units that are in its reactant.", "fastest_of_them_at_300_°C": "the same in every method", "log10_of_the_forward_rate_per_s": {"100 °C": {"ωB97M-V": -15.4, "PBE0-D3(BJ)": -12.3, "r²SCAN-D4": -12.5, "ωB97M(2)": -15.4, "CCSD(T)": -14.9}, "200 °C": {"ωB97M-V": -7.9, "PBE0-D3(BJ)": -6.4, "r²SCAN-D4": -6.2, "ωB97M(2)": -7.8, "CCSD(T)": -7.5}, "300 °C": {"ωB97M-V": -4.1, "PBE0-D3(BJ)": -3.0, "r²SCAN-D4": -2.9, "ωB97M(2)": -3.9, "CCSD(T)": -3.8}, "400 °C": {"ωB97M-V": -1.6, "PBE0-D3(BJ)": -0.7, "r²SCAN-D4": -0.6, "ωB97M(2)": -1.5, "CCSD(T)": -1.3}}, "spread_across_methods_in_powers_of_ten": {"100 °C": 3.0, "200 °C": 1.7, "300 °C": 1.2, "400 °C": 1.0}, "°C_at_which_the_forward_rate_reaches_0.01_per_s": {"ωB97M-V": 380, "PBE0-D3(BJ)": 340, "r²SCAN-D4": 335, "ωB97M(2)": 375, "CCSD(T)": 370}, "°C_at_which_Nb(CH3O)5 → Nb(CH3O)3(HCHO) + CH3OH_alone_would_split_1%_of_10_Pa_of_its_reactant_at_equilibrium": {"ωB97M-V": 220, "PBE0-D3(BJ)": 205, "r²SCAN-D4": 245, "ωB97M(2)": 225, "CCSD(T)": 210}}, "species": [{"species": "Nb(CH3O)5", "spin_in_ωB97M-V": "singlet", "in_PBE0-D3(BJ)": {"ligands": [{"ligand": "CH3O", "count": 1, "distances_Å": {"Nb–O": [1.897]}, "summed_bond_order": 0.93, "intrinsic_charge_e": -0.34}, {"ligand": "CH3O", "count": 3, "distances_Å": {"Nb–O": [1.911]}, "summed_bond_order": 0.88, "intrinsic_charge_e": -0.38}, {"ligand": "CH3O", "count": 1, "distances_Å": {"Nb–O": [1.883]}, "summed_bond_order": 0.94, "intrinsic_charge_e": -0.35}], "centre's_charge_e": {"intrinsic": 1.81, "Bader": 2.86}, "dipole_moment_D": 0.95, "highest_filled_level_eV": -7.63, "orbital_gap_eV": 6.63, "zero_point_energy_kJ_per_mol": 549.4, "entropy_at_298_K_J_per_mol_K": 573, "atoms_Å": "Nb 0.000 0.000 0.000; C -2.891 1.070 -0.537; H -3.595 0.232 -0.528; H -3.380 1.934 -0.078; H -2.648 1.311 -1.578; O -1.732 0.757 0.160; C 0.841 0.525 -2.896; H 1.794 0.073 -2.603; H 1.035 1.529 -3.283; H 0.398 -0.072 -3.699; O -0.041 0.598 -1.815; C 2.112 1.187 1.868; H 2.061 0.975 2.939; H 2.485 2.206 1.732; H 2.808 0.486 1.398; O 0.837 1.073 1.302; C 2.074 -2.229 -0.714; H 1.384 -2.993 -0.339; H 2.165 -2.343 -1.800; H 3.060 -2.395 -0.270; O 1.606 -0.965 -0.382; C -1.955 -2.151 0.942; H -1.841 -2.825 1.796; H -2.441 -2.704 0.132; H -2.602 -1.319 1.236; O -0.696 -1.700 0.535"}}, {"species": "Nb2(CH3O)10", "spin_in_ωB97M-V": "singlet", "in_PBE0-D3(BJ)": {"ligands": [{"ligand": "CH3O", "count": 2, "distances_Å": {"Nb–O": [1.919]}, "summed_bond_order": 0.89, "intrinsic_charge_e": -0.37}, {"ligand": "CH3O", "count": 3, "distances_Å": {"Nb–O": [1.889]}, "summed_bond_order": 0.96, "intrinsic_charge_e": -0.32}, {"ligand": "CH3O", "count": 3, "distances_Å": {"Nb–O": [1.905]}, "summed_bond_order": 0.91, "intrinsic_charge_e": -0.35}, {"ligand": "CH3O, bridging", "count": 2, "distances_Å": {"Nb–O": [2.124, 2.151]}, "summed_bond_order": 0.84, "intrinsic_charge_e": -0.42}], "distances_from_the_first_centre_to_the_others_Å": [3.476], "first_centre's_charge_e": {"intrinsic": 1.8, "Bader": 2.91}, "atoms_Å": "Nb 0.000 0.000 0.000; C -1.980 -1.161 2.058; H -1.895 -2.104 1.509; H -1.677 -1.333 3.097; H -3.032 -0.858 2.060; O -1.203 -0.158 1.486; C 0.730 -2.868 0.928; H 1.823 -2.883 0.884; H 0.349 -3.855 0.648; H 0.435 -2.665 1.963; O 0.232 -1.900 0.062; C -1.328 -1.175 -2.485; H -2.378 -1.138 -2.788; H -1.106 -2.164 -2.071; H -0.708 -1.021 -3.374; O -1.081 -0.183 -1.538; C -0.713 2.798 1.179; H -1.259 2.285 1.979; H 0.085 3.403 1.626; H -1.401 3.472 0.660; O -0.191 1.874 0.287; C 1.825 0.634 2.408; H 1.930 1.716 2.293; H 0.905 0.424 2.957; H 2.680 0.266 2.978; O 1.787 -0.003 1.148; Nb 3.468 0.137 -0.186; C 5.184 1.451 -2.372; H 6.222 1.198 -2.608; H 4.665 1.664 -3.313; H 5.178 2.356 -1.755; O 4.581 0.385 -1.713; C 2.914 -2.457 -1.765; H 3.081 -3.519 -1.563; H 1.851 -2.309 -1.980; H 3.501 -2.173 -2.646; O 3.298 -1.697 -0.669; C 2.825 3.255 -0.193; H 2.954 3.909 0.676; H 1.756 3.147 -0.395; H 3.301 3.739 -1.053; O 3.400 2.017 0.062; C 5.019 -1.415 1.941; H 4.494 -1.489 2.898; H 6.093 -1.361 2.141; H 4.808 -2.313 1.352; O 4.615 -0.271 1.253; C 1.615 0.872 -2.607; H 0.582 0.995 -2.935; H 2.102 1.851 -2.633; H 2.139 0.210 -3.304; O 1.646 0.338 -1.306"}}, {"species": "Nb(CH3O)4", "spin_in_ωB97M-V": "doublet", "spins_relaxed_in_DFT": ["doublet"], "in_PBE0-D3(BJ)": {"ligands": [{"ligand": "CH3O", "count": 4, "distances_Å": {"Nb–O": [1.897]}, "summed_bond_order": 0.94, "intrinsic_charge_e": -0.38}], "centre's_charge_e": {"intrinsic": 1.5, "Bader": 2.42}, "atoms_Å": "Nb 0.000 0.000 0.000; C 0.598 2.403 -1.849; H -0.336 2.944 -2.033; H 0.779 1.732 -2.697; H 1.415 3.128 -1.808; O 0.531 1.704 -0.645; C 1.524 -0.759 2.577; H 0.607 -0.663 3.171; H 2.324 -0.225 3.098; H 1.791 -1.820 2.529; O 1.366 -0.235 1.295; C -2.811 0.852 0.960; H -2.961 1.907 0.708; H -3.769 0.333 0.863; H -2.495 0.791 2.008; O -1.875 0.272 0.105; C 0.687 -2.500 -1.683; H 1.511 -3.032 -1.198; H 1.104 -1.875 -2.482; H 0.021 -3.237 -2.141; O -0.023 -1.741 -0.753"}}, {"species": "CH3O", "spin_in_ωB97M-V": "doublet", "in_PBE0-D3(BJ)": {"bond_lengths_Å": {"C–H": [1.1, 1.11], "C–O": [1.35]}, "atoms_Å": "C 0.000 0.000 0.000; H 0.442 -0.913 -0.423; H -1.065 0.090 -0.254; H 0.047 -0.116 1.100; O 0.713 1.119 -0.273"}}, {"species": "NbO(CH3O)4", "spin_in_ωB97M-V": "doublet", "spins_relaxed_in_DFT": ["doublet"], "in_PBE0-D3(BJ)": {"ligands": [{"ligand": "CH3O", "count": 1, "distances_Å": {"Nb–O": [1.896]}, "summed_bond_order": 0.9, "intrinsic_charge_e": -0.37}, {"ligand": "CH3O", "count": 2, "distances_Å": {"Nb–O": [1.914]}, "summed_bond_order": 0.86, "intrinsic_charge_e": -0.4}, {"ligand": "CH3O", "count": 1, "distances_Å": {"Nb–O": [2.561]}, "summed_bond_order": 0.12, "intrinsic_charge_e": 0.06}, {"ligand": "O", "count": 1, "distances_Å": {"Nb–O": [1.701]}, "summed_bond_order": 1.97, "intrinsic_charge_e": -0.6}], "centre's_charge_e": {"intrinsic": 1.72, "Bader": 2.73}, "atoms_Å": "Nb 0.000 0.000 0.000; C 1.523 -2.210 1.488; H 1.777 -2.602 0.497; H 0.987 -2.983 2.046; H 2.449 -1.980 2.023; O 0.732 -1.061 1.390; C 1.607 2.352 -1.103; H 2.546 2.625 -0.613; H 1.153 3.263 -1.506; H 1.828 1.675 -1.934; O 0.737 1.757 -0.178; C -1.574 2.395 1.827; H -1.944 2.871 2.738; H -2.401 2.172 1.130; H -0.919 3.067 1.248; O -0.904 1.236 2.053; C -2.771 -0.682 -1.094; H -3.342 -1.466 -0.589; H -2.219 -1.130 -1.927; H -3.477 0.051 -1.495; O -1.903 -0.059 -0.187; O 0.541 -0.784 -1.409"}}, {"species": "CH3", "spin_in_ωB97M-V": "doublet", "in_PBE0-D3(BJ)": {"bond_lengths_Å": {"C–H": [1.08]}, "atoms_Å": "C 0.000 0.000 0.000; H 0.208 0.568 0.894; H -0.318 -1.029 0.076; H 0.110 0.460 -0.970"}}, {"species": "Nb(CH3O)3(HCHO)", "spin_in_ωB97M-V": "singlet", "spins_relaxed_in_DFT": ["singlet"], "in_PBE0-D3(BJ)": {"ligands": [{"ligand": "HCHO", "count": 1, "distances_Å": {"Nb–C": [2.095], "Nb–O": [1.919]}, "summed_bond_order": 1.75, "intrinsic_charge_e": -0.63}, {"ligand": "CH3O", "count": 2, "distances_Å": {"Nb–O": [1.888]}, "summed_bond_order": 0.95, "intrinsic_charge_e": -0.34}, {"ligand": "CH3O", "count": 1, "distances_Å": {"Nb–O": [1.87]}, "summed_bond_order": 0.99, "intrinsic_charge_e": -0.32}], "centre's_charge_e": {"intrinsic": 1.65, "Bader": 2.6}, "atoms_Å": "Nb 0.000 0.000 0.000; C 0.052 1.798 1.073; H 0.968 2.173 1.532; H -0.855 2.148 1.569; O 0.027 1.891 -0.324; C 1.831 -1.035 2.313; H 2.817 -1.396 2.003; H 1.463 -1.680 3.115; H 1.936 -0.019 2.706; O 0.946 -1.069 1.236; C -2.916 -0.582 -0.875; H -3.207 0.439 -1.139; H -2.731 -1.145 -1.794; H -3.740 -1.055 -0.335; O -1.778 -0.577 -0.058; C 1.805 0.499 -2.429; H 1.576 0.294 -3.478; H 1.670 1.568 -2.237; H 2.851 0.234 -2.248; O 0.962 -0.262 -1.612"}}, {"species": "CH3OH", "spin_in_ωB97M-V": "singlet", "in_PBE0-D3(BJ)": {"bond_lengths_Å": {"C–H": [1.09, 1.1], "C–O": [1.41], "O–H": [0.96]}, "atoms_Å": "C 0.000 0.000 0.000; H -0.358 0.795 -0.663; H -0.805 -0.722 0.130; H 0.231 0.434 0.979; O 1.096 -0.699 -0.547; H 1.821 -0.085 -0.672"}}, {"species": "NbH(CH3O)4", "spin_in_ωB97M-V": "singlet", "in_PBE0-D3(BJ)": {"ligands": [{"ligand": "CH3O", "count": 3, "distances_Å": {"Nb–O": [1.89]}, "summed_bond_order": 0.93, "intrinsic_charge_e": -0.35}, {"ligand": "CH3O", "count": 1, "distances_Å": {"Nb–O": [1.875]}, "summed_bond_order": 1.01, "intrinsic_charge_e": -0.29}, {"ligand": "H", "count": 1, "distances_Å": {"Nb–H": [1.771]}, "summed_bond_order": 0.81, "intrinsic_charge_e": -0.28}], "centre's_charge_e": {"intrinsic": 1.6, "Bader": 2.67}, "atoms_Å": "Nb 0.000 0.000 0.000; C -2.992 -0.094 -0.595; H -2.734 0.286 -1.589; H -3.586 0.660 -0.072; H -3.600 -0.995 -0.708; O -1.841 -0.401 0.140; C 1.263 -1.907 2.166; H 1.976 -1.482 2.878; H 0.591 -2.582 2.705; H 1.814 -2.483 1.416; O 0.533 -0.892 1.561; C 0.830 2.932 -0.172; H 1.849 3.320 -0.102; H 0.542 2.880 -1.227; H 0.160 3.627 0.344; O 0.774 1.670 0.429; C 0.267 0.098 -3.142; H 0.952 -0.755 -3.140; H 0.770 0.952 -3.605; H -0.608 -0.156 -3.749; O -0.123 0.414 -1.844; H 1.058 -1.238 -0.694"}}, {"species": "HCHO", "spin_in_ωB97M-V": "singlet", "in_PBE0-D3(BJ)": {"bond_lengths_Å": {"C–H": [1.11], "C–O": [1.2]}, "atoms_Å": "C 0.000 0.000 0.000; H -0.018 0.589 0.937; H -0.346 -1.049 0.077; O 0.372 0.470 -1.035"}}], "relaxed_again_in_plane_waves": {"method": "From the same search, relaxed in rev-vdW-DF2 with the spin held, and with vibrations by finite differences. Its entropy is harmonic, at 1 bar, with softer modes raised to 50 cm⁻¹.", "species": [{"species": "Nb(CH3O)5", "in_rev-vdW-DF2": {"spin": "singlet", "entropy_at_298_K_J_per_mol_K": 603, "wavenumbers_cm⁻¹_(imaginary_as_negative)": "45 47 55 59 63 82 93 98 103 112 113 128 136 150 167 192 208 255 283 288 314 319 447 532 537 543 571 1064 1068 1080 1091 1122 1130 1130 1132 1134 1135 1136 1137 1139 1142 1152 1414 1416 1416 1417 1419 1436 1437 1439 1440 1442 1443 1443 1444 1448 1448 2892 2894 2901 2903 2908 2949 2951 2962 2963 2965 2968 2968 2972 2974 2981"}}, {"species": "Nb2(CH3O)10", "in_rev-vdW-DF2": {"spin": "singlet", "entropy_at_298_K_J_per_mol_K": 956, "wavenumbers_cm⁻¹_(imaginary_as_negative)": "34 39 41 54 56 60 66 73 77 82 86 93 98 99 103 106 110 110 112 115 119 123 125 130 138 144 155 158 160 170 178 182 189 196 199 212 223 230 236 250 262 277 284 295 301 313 326 331 361 366 432 437 469 492 513 526 535 542 557 563 1016 1041 1072 1075 1080 1084 1085 1092 1115 1123 1127 1129 1131 1131 1133 1134 1134 1134 1136 1136 1136 1137 1138 1139 1139 1142 1146 1150 1151 1153 1408 1408 1413 1414 1415 1416 1418 1418 1420 1422 1430 1432 1433 1433 1435 1435 1436 1437 1437 1439 1440 1440 1441 1442 1444 1448 1449 1450 1451 1455 2888 2889 2891 2892 2895 2895 2897 2898 2909 2917 2946 2948 2950 2950 2952 2953 2954 2956 2957 2957 2962 2964 2965 2967 2973 2975 2975 2980 2997 2997"}}]}, "notes_on_the_results": {"doubts": ["The total lacks Nb(CH3O)5 → NbH(CH3O)4 + HCHO, which has no rate but may be faster.", "The splitting of Nb2(CH3O)10 isn't counted as decomposition. In ωB97M-V, 0.433% of the formula units in 10 Pa are single Nb(CH3O)5 at 100 °C, and 100% at 400 °C. The total lacks their reactions with each other, and the oligomers' own channels."]}, "run_times": ["search over shapes, conformers and spins, with the learned potential OrbMol-v2, 2 runs (26 to 52 atoms): 471 to 2,075 s each on 16 vCPUs (AMD EPYC).", "rev-vdW-DF2 relaxations and vibrations in plane waves, in the DFT code (26 atoms): 1,223 s on 16 vCPUs (AMD EPYC).", "single points in four functionals in plane waves, in the DFT code, 6 runs (20 to 26 atoms): 104 to 317 s each on 16 vCPUs (AMD EPYC, Intel Xeon).", "rev-vdW-DF2 relaxations and vibrations in plane waves, in the DFT code (52 atoms): 3,045 s on 32 vCPUs (AMD EPYC).", "single points in four functionals in plane waves, in the DFT code, 2 runs (52 atoms): 122 to 153 s each on 32 vCPUs (AMD EPYC).", "PBE0-D3(BJ) relaxations and vibrations, in the DFT code (26 atoms): 185 s on 16 vCPUs (AMD EPYC).", "single points in four functionals, with PBE0's charges and bond orders, in the DFT code, 2 runs (26 atoms): 97 to 139 s each on 16 vCPUs (AMD EPYC).", "survey of the ways to fall apart, with the learned potential OrbMol-v2 (26 atoms): 121 s on 16 vCPUs (AMD EPYC).", "PBE0 single points without and with spin–orbit coupling, in the DFT code, 6 runs (20 to 26 atoms): 23 to 214 s each on 8 vCPUs (AMD EPYC).", "CCSD(T) in a triple-zeta basis, and MP2 in a quadruple-zeta one, in the DFT code, 2 runs (26 atoms): 41 to 46 s each on one H200.", "PBE0-D3(BJ) relaxations and vibrations, in the DFT code (52 atoms): 992 s on 32 vCPUs (AMD EPYC).", "single points in four functionals, with PBE0's charges and bond orders, in the DFT code (52 atoms): 304 s on 32 vCPUs (AMD EPYC).", "PBE0 single points without and with spin–orbit coupling, in the DFT code (52 atoms): 54 s on 16 vCPUs (AMD EPYC).", "search over shapes, conformers and spins, with the learned potential OrbMol-v2, 8 runs (4 to 22 atoms): 10 to 182 s each on 4 vCPUs (AMD EPYC, Intel Xeon).", "PBE0-D3(BJ) relaxations and vibrations, in the DFT code, 4 runs (20 to 22 atoms): 379 to 1,363 s each on 8 vCPUs (AMD EPYC).", "single points in four functionals, with PBE0's charges and bond orders, in the DFT code, 4 runs (20 to 22 atoms): 191 to 437 s each on 8 vCPUs (AMD EPYC).", "CCSD(T) in a triple-zeta basis, and MP2 in a quadruple-zeta one, in the DFT code, 3 runs (21 to 22 atoms): 24 to 137 s each on one H100.", "single points in four functionals in plane waves, in the DFT code, 5 runs (4 to 21 atoms): 43 to 277 s each on 8 vCPUs (AMD EPYC).", "PBE0-D3(BJ) relaxations and vibrations, in the DFT code, 4 runs (4 to 6 atoms): 8 to 56 s each on 4 vCPUs (AMD EPYC).", "single points in four functionals, with PBE0's charges and bond orders, in the DFT code, 4 runs (4 to 6 atoms): 8 to 27 s each on 4 vCPUs (AMD EPYC).", "PBE0 single points without and with spin–orbit coupling, in the DFT code, 4 runs (4 to 6 atoms): 3 to 16 s each on 4 vCPUs (AMD EPYC).", "CCSD(T) in a triple-zeta basis, and MP2 in a quadruple-zeta one, in the DFT code, 4 runs (4 to 6 atoms): 4 to 20 s each on 4 vCPUs (AMD EPYC).", "single points in four functionals in plane waves, in the DFT code, in which at least one calculation stopped for want of memory, 3 runs (20 to 22 atoms): 100 to 111 s each on 8 vCPUs (AMD EPYC).", "search for a saddle point, with the learned potential OrbMol-v2, 2 runs (26 atoms): 495 to 987 s each on 16 vCPUs (AMD EPYC).", "CCSD(T) in a triple-zeta basis, and MP2 in a quadruple-zeta one, in the DFT code (20 atoms): 528 s on 32 vCPUs (AMD EPYC).", "PBE0-D3(BJ) saddle search and vibrations, in the DFT code (26 atoms): 227 s on 16 vCPUs (AMD EPYC)."]}